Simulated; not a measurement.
{"formula": "V13Mn3", "space_group": "Amm2", "property": "magnetic ground state among collinear orders", "method": {"name": "r²SCAN", "program": "dft", "known_error": "On metals of V to Ni other than oxides and halides in our tests, it told rightly whether a magnet has a net moment or is an antiferromagnet in 82 of 96, made strong magnets' net moments 14% too large on average, and gave moments to 13 of 22 that have no magnetic order. Its competing phases and elements may have used any of our builds. Put on one zero, their energies agreed within 0.13 meV per atom in nine of ten, but about one magnetic run in fifty ended in another state."}, "notes": ["The moments are spins alone, and a site's is that within a sphere whose radius is about 0.4 of its atom's shortest bond.", "A label such as V1 counts that element's sites, in the structure's order.", "Plain r²SCAN's moments in the antiferromagnetic metals that we tested were about right where the measured ones are large, but 1 to 2 μB too high where those are about 2 μB or less. Plain r²SCAN also gives moments, small or large, to many metals that have no magnetic order."], "caution": "Some of these results are doubtful; see the notes after them.", "values": {"magnetic_order": "antiferromagnetic", "kind_of_order_is_decided_in_this_method": true, "net_moment_μB_per_formula_unit": 0.0, "site_moments_μB": {"V1": [0.62, -0.62], "V2": [1.01, -1.01], "V3": [0.68, -0.68], "V4": [0.31, -0.31], "V5": [0.68, -0.68], "V6": [0.8, -0.8], "V7": [0.42, -0.42], "Mn1": [2.07, -2.07], "Mn2": [2.06, -2.06]}, "list_of_orders": [{"order": "the ground state's order (spins opposed in all of the Mn2–V6 pairs at 2.50 Å and all of the Mn1–V6 pairs at 2.98 Å)", "energy_meV_per_magnetic_atom": -7.3}, {"order": "spins opposed in all of the Mn2–V6 pairs at 2.50 Å and none of the Mn1–V6 pairs at 2.98 Å (0.4 to 0.7 μB on V and 1.6 μB on Mn)", "energy_meV_per_magnetic_atom": 0}, {"order": "no moments", "energy_meV_per_magnetic_atom": 15.9}]}, "structure": {"cell": {"a": 5.888, "b": 8.376, "c": 8.395}, "sites": [["V", "2a", 0, 0, -0.0023], ["V", "2a", 0, 0, 0.494], ["V", "2b", 0.5, 0, 0], ["V", "4c", 0.2507, 0, 0.7459], ["V", "4d", 0, 0.2476, 0.2457], ["V", "4e", 0.5, 0.2456, 0.2479], ["V", "8f", 0.251, 0.2483, 0.4967], ["Mn", "2b", 0.5, 0, 0.4965], ["Mn", "4c", 0.2489, 0, 0.2473]], "relaxed_in": "r²SCAN", "starting_structure": "a calculated one from the Alexandria database"}, "ground_state": {"method": "r²SCAN", "program": "dft", "energy_above_hull_meV_per_atom": 30}, "notes_on_the_results": {"notes": ["By their coarse meshes of k-points, the list's energies can be several meV off.", "Spins are opposed in all of the Mn2–V6 pairs at 2.53 Å and in all of the Mn2–V2 pairs at 2.54 Å.", "This is the lowest state found from 70 collinear starts. The list's distances and energies, per magnetic atom, are from rougher runs with fewer k-points, on the structure relaxed from parallel spins. With the two compared states relaxed and with the full k-points, this state lies 11.0 meV per magnetic atom below the state that parallel spins led to. Some spins of a parallel start turned over by themselves, so there is no relaxed parallel state to compare with. The atoms that count as magnetic here are 54% of the V and all of the Mn."]}}